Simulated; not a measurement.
{"material": "amorphous Si₇₁B₂₀Al₉ oxynitride with 20% N", "nominal_atomic_percent": {"Al": 3.35, "B": 7.45, "N": 12.55, "O": 50.22, "Si": 26.43}, "how_its_cells_were_made": "The learned potential PET-MAD-S 1.6 cooled 6 melts of about 101 atoms (starting temperature 3800 to 4500 K) at 110 to 120 K/ps, with its pressure corrected to DFT's, to 45% of their starting temperature, and then to 300 K in a few ps. VASP, in r²SCAN+rVV10 without spin, then relaxed each glass's atoms and volume at 0 K. Springs kept the hot anions from pairing. So fast a quench leaves more disorder than a real glass has, and the composition may really crystallise or unmix.", "caution": "Some of these results are doubtful; see the notes after them.", "cell": "Number 5 of 6. One cell's values scatter about the glass's.", "atoms_in_the_cell": {"Al": 4, "B": 7, "N": 13, "O": 51, "Si": 27}, "structure": {"method": "A learned potential's quench, last relaxed in r²SCAN+rVV10 by our DFT code.", "cubic_cell_side_angstrom": 11.301, "positions_angstrom": {"Al": [[6.18, 5.93, 2.82], [5.73, 2.94, 1.27], [3.14, 8.82, 5.19], [0.73, 9.59, 3.43]], "B": [[2.37, 1.27, 10.95], [1.45, 1.81, 6.24], [11.08, 9.49, 8.08], [1.9, 10.47, 0.98], [9.47, 8.02, 9.11], [0.62, 3.15, 10.87], [10.72, 6.62, 3.06]], "N": [[8.94, 6.74, 8.64], [4.7, 5.71, 4.0], [10.75, 8.19, 8.38], [7.38, 11.24, 10.74], [2.92, 6.92, 2.13], [1.55, 3.17, 6.68], [4.15, 6.11, 10.98], [1.95, 0.01, 0.02], [1.96, 9.51, 1.96], [1.73, 2.5, 0.17], [9.16, 0.19, 5.85], [11.25, 10.71, 7.72], [10.96, 7.94, 3.56]], "O": [[0.56, 3.75, 2.31], [2.62, 2.08, 2.76], [6.05, 4.19, 5.7], [8.63, 1.82, 9.25], [9.0, 9.06, 9.83], [2.56, 7.19, 5.05], [6.25, 7.62, 2.39], [5.95, 1.71, 9.22], [3.99, 8.5, 3.6], [8.58, 0.16, 3.09], [4.54, 9.0, 1.01], [3.41, 1.47, 10.06], [11.0, 2.46, 10.16], [8.69, 4.39, 5.68], [3.74, 3.22, 4.87], [6.02, 4.84, 1.31], [9.37, 10.17, 0.9], [5.19, 3.54, 10.79], [7.43, 2.11, 1.34], [7.63, 5.43, 3.49], [11.1, 5.63, 6.99], [10.98, 9.81, 5.19], [8.54, 9.2, 4.38], [7.18, 8.66, 0.23], [3.02, 4.35, 1.61], [6.86, 11.28, 5.22], [4.02, 3.31, 8.39], [11.14, 10.9, 2.75], [3.67, 5.05, 6.56], [9.44, 4.05, 1.21], [5.24, 1.3, 0.7], [2.58, 1.02, 6.35], [0.37, 4.5, 11.18], [8.9, 3.11, 3.46], [4.11, 0.66, 4.27], [10.18, 5.58, 3.84], [7.37, 4.6, 7.9], [6.79, 5.71, 10.17], [7.36, 11.27, 7.95], [6.47, 10.48, 1.85], [7.43, 2.24, 6.67], [9.91, 1.48, 1.43], [11.0, 6.24, 1.75], [9.01, 4.32, 9.87], [10.4, 3.35, 7.89], [0.31, 1.23, 5.74], [9.62, 7.53, 6.02], [3.97, 10.0, 6.15], [5.24, 2.75, 2.9], [2.09, 10.17, 4.61], [1.67, 4.71, 8.48]], "Si": [[8.27, 10.8, 4.53], [0.42, 4.2, 7.49], [3.49, 6.81, 3.78], [4.55, 4.56, 5.27], [7.4, 3.84, 6.48], [8.27, 9.77, 11.07], [6.13, 8.89, 1.44], [3.28, 5.79, 0.98], [9.73, 2.98, 9.31], [7.32, 0.86, 9.3], [7.67, 0.66, 6.51], [3.21, 11.21, 5.38], [3.36, 8.61, 2.01], [8.01, 5.38, 9.15], [10.78, 11.19, 6.19], [8.87, 4.65, 4.09], [2.85, 4.02, 7.53], [9.81, 11.27, 2.02], [10.94, 4.68, 1.32], [1.95, 3.11, 1.74], [4.59, 2.45, 9.63], [10.17, 6.87, 7.38], [8.92, 2.67, 1.91], [6.59, 0.49, 0.87], [9.97, 8.52, 4.8], [3.98, 2.16, 3.67], [5.53, 5.2, 11.03]]}}, "density": {"method": "The volume that VASP's r²SCAN+rVV10 gave after the learned potential's quench.", "known_error": "It was 4% from the measured density (root mean square) in 45 oxide glasses and dense films.", "g_per_cm3": 2.23}, "thermal_conductivity": {"method": "Calculated by the harmonic theory of Allen and Feldman, in r²SCAN+rVV10 without spin, by our plane-wave PAW DFT code. That relaxed the cell's atoms again at its volume, to 0.003 eV/Å, and found its force constants by perturbation theory, at 500 eV and Γ. They were interpolated to 4×4×4 wavevectors, with the long-ranged forces of the Born charges. A mode's diffusivity sums its couplings to the others by the heat flux, and we gave that sum's delta function a Gaussian's standard deviation of 1.6 meV, which is four spacings of the lower half of the modes. The modes have Bose–Einstein statistics, and the structure is frozen at every temperature. Anharmonicity, the long free paths of sound waves, any electrons' heat and a film's interfaces are left out.", "known_error": "It usually reads low, and it failed its check on films. For about 55 bulk oxide glasses at room temperature, it gave a median 0.8 of the measured value, and 0.65 to 1.1 for eight in ten. About a quarter of those were measured as diffusivities, which we multiplied by our own heat capacities. For 19 oxide and nitride films the median was 0.8 too, but that range was 0.5 to 1.6, and it predicted the changes between one laboratory's films no better than assuming none. In–Zn and In–Ga–Zn oxides read 0.45 to 0.75, and no oxide of Hf or Zr could be checked. Other temperatures are nearly unchecked, and the cold values can be much lower still, as Si₃N₄'s was at 100 K.", "at_300_k_w_per_m_k": 0.858, "along_x_y_and_z_at_300_k_w_per_m_k": [0.784, 1.03, 0.76], "by_temperature_w_per_m_k": {"100 K": 0.397, "150 K": 0.572, "200 K": 0.698, "250 K": 0.789, "300 K": 0.858, "400 K": 0.952, "500 K": 1.01, "600 K": 1.05}}, "dielectric_response": {"method": "Perturbation theory in r²SCAN+rVV10 by our DFT code, on a shifted 2×2×2 mesh, with the ions' part from the harmonic modes at Γ. One soft mode can dominate that part in a cell.", "known_error": "These weren't themselves checked against measurements. In 356 oxide cells both constants were a median 2% above those of a method in VASP, whose static constant erred by about 25% against measured oxides. That one was 1.6 to 1.8 times too high for five of nine films with much La or Zr, and only 0.4 to 0.6 of the four highest measured constants, those of Nb₂O₅, SrTa₂O₆, LaLuO₃ and a bismuth borate.", "electronic_dielectric_constant": 2.39, "static_dielectric_constant": 4.31, "mean_born_charges_e": {"Al": 2.63, "B": 1.98, "N": -1.86, "O": -1.66, "Si": 3.13}}, "notes_on_the_results": {"caution": ["In this cell, as last relaxed in r²SCAN+rVV10 by our DFT code, boron has only two neighbours within 2 Å at 2 of 7 sites. The learned potential's fast quench often leaves such atoms, which a real glass needn't have. In r²SCAN+rVV10, cells with them typically have a harmonic mode at 1,800 to 2,100 cm⁻¹, which cells without them lack."]}, "run_times": ["r²SCAN+rVV10 relaxation, perturbation theory with a field and Allen–Feldman sums in our DFT code (102 atoms): 445 s on 16 vCPUs (AMD EPYC)."]}